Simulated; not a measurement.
{"formula": "Cu2AlBSe4", "space_group": "I-4", "property": "point defect", "of": {"defect": "B on Al's site"}, "method": {"name": "r²SCAN supercell at one k-point, searched from several starting structures in PBEsol, corrected for its size, and set against HSE06's band edges", "program": "VASP 6.6.1, with our DFT code for the band edges and the permittivity, and pydefect 0.10.1 for the correction"}, "notes": ["An electron that might trap itself beside it wasn't sought. Only the nearest neighbours are listed, so longer bonds may be left out. HSE06 often makes so wide a gap too narrow, by a few tenths of an eV or, in the widest, by over 2 eV, so levels may lie further from one edge or both than is given, and one just inside the true gap may be missed. The edges' error also passes into the formation energies of charged states, and of those with a shallow or localised carrier.", "The remaining notes are on the crystal's structure and ground state.", "r²SCAN puts Cu's and Ag's filled d levels too high, so such a compound's gap is typically 0.6 to 1.1 eV too narrow, and can close."], "caution": "Some of these results are doubtful; see the notes after them.", "values": {"host_band_gap_eV": 2.64, "stable_charges": [0, -2], "transition_levels": [{"charges": "0/-2", "above_valence_band_eV": 2.38, "below_conduction_band_eV": 0.25}], "formation_energy_with_fermi_level_at_valence_band_top_eV": {"0": 0.46, "-1": 3.1, "-2": 5.22}, "formation_energy_with_fermi_level_in_mid_gap_eV": 0.46, "growth_for_these_energies": {"favours_the_defect": "most", "chemical_potentials_from_elements_at_0_K_eV": {"B": -0.37, "Al": -2.47}, "in_equilibrium_with": ["the phases into which the crystal would decompose, in its place", "solid BSe from our own calculations", "solid CuAlSe₂ from the Materials Project", "solid Cu₃BSe₄ from Alexandria"]}, "capture_of_a_carrier": {"charge_before": -2, "captures": "hole", "zero_phonon_line_eV": 2.12, "relaxation_energy_eV": 0.22, "mean_phonon_energy_meV": 36, "huang_rhys_factor": 6.0, "classical_barrier_to_nonradiative_capture_eV": 4.18, "emission_peak_if_radiative_eV": 1.9, "emission_width_at_300_K_eV": 0.27}}, "structure": {"cell": {"a": 5.424, "c": 10.442}, "sites": [["Cu", "2a", 0, 0, 0], ["Cu", "2c", 0, 0.5, 0.25], ["Al", "2b", 0, 0, 0.5], ["B", "2d", 0, 0.5, 0.75], ["Se", "8g", 0.222, 0.2754, 0.8645]], "relaxed_in": "r²SCAN", "starting_structure": "a calculated one from the Open Quantum Materials Database"}, "ground_state": {"method": "r²SCAN", "program": "our DFT code", "energy_above_hull_meV_per_atom": 35, "magnetic_order": "none"}, "notes_on_the_results": {"notes": ["Charges from +2 to −2 were calculated, in a supercell of 48 atoms whose images lie 10.0 Å apart. There, at one mean-value k-point, away from Γ, VASP relaxed 17 defect structures with PBEsol, and then, with r²SCAN, the best at each charge that the defect held. A relaxation stops, often at its first step in the second functional, once it is predicted to gain under 4 meV more in the first or 8 meV in the second, and that gain is counted. One that runs out of steps may have up to 50 meV left. The size correction (after Kumagai and Oba) uses a static permittivity of 9.5.", "Aligned by the mean electrostatic potential, HSE06's valence-band top lies 0.63 eV below r²SCAN's, and its conduction-band bottom 0.16 eV above r²SCAN's, whose gap is 1.84 eV with the supercell's settings. Unless it is said below, a deep level stays put while those edges move, so its depth changes by that edge's shift.", "The level (0/−2) takes more than one electron at once (negative U), and there the charge −1 lies 0.26 eV higher.", "At a charge of 0, it has 4 Se at 2.14 Å, where Al had 4 Se at 2.40 Å. At a charge of −2, it has 2 Cu at 2.02 to 2.14 Å and 3 Se at 2.13 to 2.25 Å, where Al had 4 Se at 2.40 Å (of which 1 Se is now 3.61 Å away), and lies 1.3 Å off the site, and 2 Cu atoms have moved 0.7 to 0.8 Å towards the defect's site.", "These energies put the crystal 35 meV per atom above its competing phases of other formulas, so it is taken as level with them, which narrows the chemical potentials' range or fixes them.", "At a charge of −2 the defect can capture a hole from the valence-band top, which frees 2.12 eV. The atoms then move, by 2.6 amu^½ Å in mass-weighted distance, and give 0.22 eV to phonons, so the emission peaks at 1.90 eV. Of that relaxation, 0.04 eV is the correction for the cell's size, mostly for the ions' polarisation beyond it. The motion and its forces are only those within the cell. By the forces that set off that motion, the phonons' mean energy is 36 meV, and so the Huang–Rhys factor is 6.0. That makes the band 0.21 eV wide at half its height in the cold, and 0.27 eV at 300 K. The two states' parabolas cross 4.2 eV up, which is the classical barrier to capture without light. Any error in HSE06's gap passes into these energies. This capture is at the level (−1/−2), 2.12 eV above the valence-band top and 0.51 eV below the conduction-band bottom. That isn't among the levels above, since the state at a charge of −1 misses being stable by 0.26 eV where it comes nearest. In that state, with one unpaired electron and 60% of the atoms' spin on one B and two Cu, it has 2 Cu at 2.10 to 2.23 Å and 3 Se at 2.11 to 2.16 Å, where Al had 4 Se at 2.40 Å (of which 1 Se is now 3.54 Å away), and lies 1.2 Å off the site. Stiff modes rule the phonons' mean energy, so the Huang–Rhys factor is a lower bound. In our tests in GaN, this method's emission peaks were 0.15 to 0.9 eV too low.", "At a charge of −2 at least one starting structure didn't settle, or rearranged the whole cell, and is left out. That near the conduction-band bottom, and at so high a charge, (0/−2) may not lie in the gap at all, given the error of the correction for the cell's size.", "With the Fermi level less than 0.02 eV below the conduction-band bottom its energy is below zero, so it would form until it had pushed the Fermi level back."], "on_the_method": {"known_error": "This sort of defect wasn't checked systematically, but donors' levels deeper than 0.1 eV were 0.4 eV from measured ones on average, and anion vacancies' 0.6 eV; formation energies were 0.5 eV off for Schottky and Frenkel pairs, nearly all in halides, and a like calculation of neutral oxygen vacancies was 0.8 eV off."}}, "run_times": {"this_property": ["Our DFT code, r²SCAN single point (8 atoms, 75 k-points): 7 s on 4 vCPUs (AMD EPYC).", "Our DFT code, HSE06 single point with band energies (8 atoms, 75 k-points, bands at 3 k-points): 53 s on 16 vCPUs (AMD EPYC).", "Our DFT code, r²SCAN single point with band energies (8 atoms, 128 k-points, bands at 4 k-points): 8 s on 4 vCPUs (AMD EPYC).", "Our DFT code, r²SCAN DFPT Γ-point phonons, permittivity and Born charges with their ground state (8 atoms, 5×5×5 k-mesh, further k-points of its own for the field's response): 35 s on 16 vCPUs (AMD EPYC).", "pydefect, finite-size charge corrections, 17 runs: 1 to 3 s each on 4 vCPUs (AMD EPYC), summing to 33 s.", "Its runs, timed or not, include those on the perfect crystal, and any on an element, but not those behind its hull of competing phases."]}}